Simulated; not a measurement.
{"formula": "MoCo2Ru", "space_group": "Pmm2", "property": "orbital make-up of the electronic states", "method": {"name": "r²SCAN, with Löwdin's projections of the states", "program": "our DFT code", "known_error": "In our tests on 61 crystals, our DFT code and VASP agreed within 0.05 eV on a centre and 1 point on a share nine times in ten, but another choice of orbitals often changes a share by 10 to 60% of itself, and typically moves a centre by 0.1 eV, or by 0.3 for an early metal's d and 0.7 for a metal's p."}, "notes": ["Our DFT code projects the states on free atoms' orbitals, made orthogonal by Löwdin's method, and our own script averages over energy, so counts and shares are approximate.", "A shell's centre is the mean energy of the middle 80% of its filled states, over all its element's atoms, and its marks are the means around their 10% and 90% points. Its count includes its share of the bonds, so a formally empty shell has one too.", "Energies are from the Fermi level, and states are counted down to −12 eV, or −17 for Mo 4d. A shell may have gaps between its marks, so its centre is a mean and needn't be a level. Weight in a distant band can pull a mark far out, and the centre too.", "Densities of states are of both spins, and are converged to about 5%, except beside narrow peaks and in dips. Those at the Fermi level are averaged over about 0.1 eV, so beside a steep edge they take in its tail.", "The rest of the states lies in shells that aren't named, such as most elements' outer s, or in no orbital, as between the atoms. Most metals' empty p shells aren't projected on, so their neighbours' counts and shares take in part of that weight.", "The remaining notes are on the crystal's structure and ground state.", "r²SCAN puts the magnetic metals Cr, Fe and Co too low in energy beside many of their compounds, so one that has been made can seem unstable, most of all where that element is among its competing phases.", "r²SCAN can give a metal moments that are too large, or that the real one lacks, and can choose the wrong order."], "structure": {"cell": {"a": 2.678, "b": 4.192, "c": 4.465}, "sites": [["Mo", "1a", 0, 0, 0], ["Co", "1c", 0.5, 0, 0.4989], ["Co", "1d", 0.5, 0.5, 0.1673], ["Ru", "1b", 0, 0.5, 0.6463]], "relaxed_in": "r²SCAN", "starting_structure": "a calculated one from the Alexandria database"}, "values": {"filled_shells": {"Mo 4d": {"electrons_per_atom": 5.3, "centre_eV": -3.03, "lower_mark_eV": -5.4, "upper_mark_eV": -0.8}, "Co 3d": {"electrons_per_atom": 7.7, "centre_eV": -2.64, "lower_mark_eV": -4.7, "upper_mark_eV": -0.9}, "Ru 4d": {"electrons_per_atom": 7.3, "centre_eV": -3.21, "lower_mark_eV": -5.4, "upper_mark_eV": -0.8}}, "states_at_the_fermi_level_per_eV_per_atom": 0.77, "mean_states_per_eV_per_atom_in_ranges_from_the_fermi_level": {"−1.5 to 0 eV": 1.07, "−0.3 to 0 eV": 0.8, "0 to 0.3 eV": 0.72, "0 to 1.5 eV": 1.07}, "shares_at_the_fermi_level_percent": {"Co 3d": 46, "Ru 4d": 31, "Mo 4d": 15, "the rest": 8}, "states_at_the_fermi_level_per_eV_per_atom_of_its_element": {"Mo 4d": 0.47, "Co 3d": 0.71, "Ru 4d": 0.95}}, "ground_state": {"method": "r²SCAN", "program": "our DFT code", "energy_above_hull_meV_per_atom": 138, "magnetic_order": "antiferromagnetic"}, "notes_on_the_results": {"notes": ["Within 1.5 eV of the Fermi level the density of states, per eV and atom and averaged over about 0.1 eV, is highest (1.73) at −1.40 eV. Within 1.5 eV of the Fermi level it is lowest (0.68) at +0.25 eV."]}, "run_times": {"this_property": ["Our DFT code, r²SCAN single point with density of states (8 atoms, 504 k-points, 2,880-point k-mesh for the density of states, spin-polarised): 81 s on 16 vCPUs (Intel Xeon)."]}}